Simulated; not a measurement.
{"formula": "HfFe2Pd9", "space_group": "P4/mmm", "property": "Bader charges", "method": {"name": "r²SCAN, with Bader's analysis of the density", "program": "our DFT code", "known_error": "In our tests on over 100 crystals, our DFT code's and VASP's mean charges of an element differed by 0.01 e in the median, and by about 0.3 e at most, in perchlorates, where our DFT code's match a calculation with all the electrons."}, "notes": ["Sites are numbered by element in the order of the structure's list, and are given only where an element's atoms differ by 0.05 e or more.", "A Bader charge is not an oxidation state: in a salt it's usually smaller, and in an alloy it also counts how the atoms share the space.", "Our own script averages the atoms' charges, and gives any maximum of the density on a bond between two like atoms of a non-metal or metalloid to those atoms.", "Electrons between the atoms, as in an electride, count as an atom's unless the density has a maximum there.", "The values leave out spin–orbit coupling.", "The remaining notes are on the crystal's structure and ground state.", "r²SCAN puts the magnetic metals Cr, Fe and Co too low in energy beside many of their compounds, so one that has been made can seem unstable, most of all where that element is among its competing phases.", "r²SCAN can give a metal moments that are too large, or that the real one lacks, and can choose the wrong order."], "structure": {"cell": {"a": 3.913, "c": 11.678}, "sites": [["Hf", "1a", 0, 0, 0], ["Fe", "2g", 0, 0, 0.3391], ["Pd", "1c", 0.5, 0.5, 0], ["Pd", "2e", 0, 0.5, 0.5], ["Pd", "2h", 0.5, 0.5, 0.3358], ["Pd", "4i", 0, 0.5, 0.1723]], "relaxed_in": "r²SCAN", "starting_structure": "a calculated one from the Alexandria database"}, "values": {"mean_charges_e": {"Hf": 1.86, "Fe": 0.84, "Pd": -0.39}, "charges_of_unlike_sites_e": {"Pd1": -0.59, "Pd2": -0.3, "Pd3": -0.29, "Pd4": -0.44}, "mean_basin_volumes_Å3": {"Hf": 12.2, "Fe": 11.0, "Pd": 16.1}}, "ground_state": {"method": "r²SCAN", "program": "our DFT code", "energy_above_hull_meV_per_atom": 11, "magnetic_order": "ferromagnetic"}, "run_times": {"this_property": ["Our DFT code, r²SCAN single point with Bader charges (12 atoms, 648 k-points, spin-polarised): 41 s on 16 vCPUs (AMD EPYC)."]}}